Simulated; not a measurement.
{"formula": "C14H8O2N2Br2", "space_group": "P-1", "property": "band gap", "method": {"name": "HSE06, without phonons or spin–orbit coupling, but for the values that name the coupling", "program": "dft", "known_error": ""}, "notes": ["HSE06's band edges were sought on its k-mesh, at points where the ground state's bands lie at or near their edges, and where its own levels pointed to a narrower gap. So a place that symmetry doesn't fix is usually taken from those bands, and is only rough.", "Coordinates of k are in the reciprocal axes of the conventional cell."], "structure": {"cell": {"a": 4.344, "b": 6.149, "c": 11.777, "alpha": 94.51, "beta": 99.5, "gamma": 102.32}, "sites": [["C", "2i", 0.0363, 0.0188, 0.3198], ["C", "2i", 0.0346, 0.9402, 0.8837], ["C", "2i", 0.0722, 0.8726, 0.7728], ["C", "2i", 0.1195, 0.8846, 0.0958], ["C", "2i", 0.164, 0.8218, 0.9792], ["C", "2i", 0.1811, 0.8447, 0.3007], ["C", "2i", 0.2354, 0.7723, 0.1899], ["H", "2i", 0.0042, 0.0699, 0.4064], ["H", "2i", 0.1892, 0.7365, 0.7595], ["H", "2i", 0.4284, 0.5611, 0.0964], ["H", "2i", 0.4571, 0.5297, 0.244], ["O", "2i", 0.3105, 0.6761, 0.9569], ["N", "2i", 0.3898, 0.6091, 0.176], ["Br", "2i", 0.315, 0.6935, 0.4283]], "relaxed_in": "r²SCAN+rVV10", "starting_structure": "a measured one from the Crystallography Open Database"}, "values": {"band_gap_eV": 1.47, "gap_type": "indirect", "valence_top_at": "zone-boundary point k = (0.5, 0, 0)", "conduction_bottom_at": "zone-boundary point k = (0, 0.5, 0)", "least_direct_gap_eV": 2.25, "least_direct_gap_at": "near k = (−0.42, 0.04, 0.25)", "band_gap_with_spin_orbit_eV": 1.47}, "ground_state": {"method": "r²SCAN+rVV10", "program": "dft", "energy_above_hull_meV_per_atom": 276, "band_gap_eV": 0.9, "magnetic_order": "none"}, "notes_on_the_results": {"notes": ["Spin–orbit coupling doesn't change the gap in r²SCAN on this structure, and so is taken not to change HSE06's."]}, "run_times": {"this_property": ["HSE06 single point with band energies (28 atoms, 48 k-points, bands at 1 k-point): 25 s on 32 vCPUs (Intel Xeon).", "r²SCAN single point (28 atoms, 30 k-points): 14 s on 4 vCPUs (Intel Xeon).", "r²SCAN single point (28 atoms, 144 k-points): 15 s on 16 vCPUs (Intel Xeon).", "r²SCAN single point with band energies, 2 runs (28 atoms, 84 k-points): 15 s (bands at 29 k-points) and 20 s (bands at 197 k-points) on 16 vCPUs (Intel Xeon).", "r²SCAN+SOC single point with band energies (28 atoms, 48 k-points, with a search for the band edges over many further k-points): 23 s on 16 vCPUs (Intel Xeon).", "Together these used 34 vCPU-minutes.", "Of these, the runs added for a study of the band edges with spin–orbit coupling (methods run: r²SCAN, r²SCAN+SOC) used 20 vCPU-minutes.", "A calculation may also rest on runs that weren't added for it."]}}